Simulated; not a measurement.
{"formula": "GeSb4S7", "space_group": "P2_1/m", "property": "point defect", "of": {"defect": "Sn on Sb's site", "site": ["Sb", "2e", 0.8479, 0.25, 0.4515]}, "method": {"name": "r²SCAN+rVV10 supercell at one k-point, searched from several starting structures in PBEsol, corrected for its size, and set against HSE06's band edges", "program": "VASP 6.6.1, with our DFT code for the band edges and the permittivity, and pydefect 0.10.1 for the correction", "known_error": "Twenty donors' levels were 0.15 eV from measured ones on average, but the seven deeper than 0.1 eV were 0.4 off and the worst 1.4; formation energies were 0.5 eV off for Schottky and Frenkel pairs, nearly all in halides, and a like calculation of neutral oxygen vacancies was 0.8 eV off."}, "notes": ["Only the nearest neighbours are listed, so longer bonds may be left out.", "The remaining notes are on the crystal's structure and ground state.", "The gap in r²SCAN+rVV10 is typically 20 to 30% too narrow, by our tests."], "caution": "Some of these results are doubtful; see the notes after them.", "structure": {"cell": {"a": 11.343, "b": 3.814, "c": 13.97, "beta": 104.97}, "sites": [["Ge", "2e", 0.1377, 0.25, 0.2924], ["Sb", "2e", 0.4245, 0.25, 0.8759], ["Sb", "2e", 0.555, 0.25, 0.613], ["Sb", "2e", 0.8378, 0.25, 0.0272], ["Sb", "2e", 0.8479, 0.25, 0.4515], ["S", "2e", 0.0099, 0.25, 0.6088], ["S", "2e", 0.026, 0.25, 0.8923], ["S", "2e", 0.261, 0.25, 0.4617], ["S", "2e", 0.3926, 0.25, 0.0434], ["S", "2e", 0.5409, 0.25, 0.3172], ["S", "2e", 0.7386, 0.25, 0.7524], ["S", "2e", 0.7467, 0.25, 0.1744]], "relaxed_in": "r²SCAN+rVV10", "starting_structure": "a guess, made by putting other elements into another crystal's structure, and relaxing or resizing it with learned potentials"}, "values": {"host_band_gap_eV": 1.63, "stable_charges": [1, -1], "further_charges_may_be_stable": true, "transition_levels": [{"charges": "+1/-1", "above_valence_band_eV": 0.48, "below_conduction_band_eV": 1.15}], "formation_energy_with_fermi_level_at_valence_band_top_eV": {"+1": 0.12, "0": 0.7, "-1": 1.08}, "formation_energy_with_fermi_level_in_mid_gap_eV": 0.27, "growth_for_these_energies": {"favours_the_defect": "most", "chemical_potentials_from_elements_at_0_K_eV": {"Sn": -0.54, "Sb": 0.0}, "in_equilibrium_with": ["the phases into which the crystal would decompose, in its place", "elemental Sb", "solid GeS₂ from the Materials Project", "solid Sb₂S₃ from the Materials Project", "solid SnGeS₃ from the Materials Project"]}, "capture_of_a_carrier": {"charge_before": 0, "captures": "electron", "zero_phonon_line_eV": 1.25, "relaxation_energy_eV": 0.52, "mean_phonon_energy_meV": 26, "huang_rhys_factor": 20.0, "classical_barrier_to_nonradiative_capture_eV": 0.25, "emission_peak_if_radiative_eV": 0.73, "emission_width_at_300_K_eV": 0.4}}, "ground_state": {"method": "r²SCAN+rVV10", "program": "our DFT code", "energy_above_hull_meV_per_atom": 25, "magnetic_order": "none"}, "notes_on_the_results": {"notes": ["Charges from +1 to −1 were calculated, in a supercell of 72 atoms whose images lie 11.3 Å apart. There, at one mean-value k-point, away from Γ, VASP relaxed ten defect structures with PBEsol, and then, with r²SCAN+rVV10, the best at each charge that the defect held. A relaxation stops, often at its first step in the second functional, once it is predicted to gain under 4 meV more in the first or 8 meV in the second, and that gain is counted. One that runs out of steps may have up to 50 meV left. The size correction (after Kumagai and Oba) uses a static permittivity of 11 to 90 by axis. Of three sites it is on the one that is lowest at a charge of −1, by 0.17 and 0.22 eV in PBEsol. Its other charges were started only there, and on another site its levels may differ. Of the four sites that Sb has, only three were calculated.", "Aligned by the mean electrostatic potential, HSE06's valence-band top lies 0.25 eV below r²SCAN+rVV10's, and its conduction-band bottom 0.16 eV above r²SCAN+rVV10's, whose gap is 1.22 eV with the supercell's settings. These values leave out spin–orbit coupling, which narrows the ground state's gap by 0.03 eV. Unless it is said below, a deep level stays put while those edges move, so its depth changes by that edge's shift.", "The level (+1/−1) takes more than one electron at once, but there the charge 0 lies 0.10 eV higher, so near that a negative U isn't shown.", "At a charge of −1, it has 5 S at 2.67 to 2.87 Å, where Sb had 5 S at 2.47 to 2.77 Å. At a charge of +1, it has 5 S at 2.41 to 2.57 Å, where Sb had 5 S at 2.47 to 2.77 Å, and lies 0.6 Å off the site.", "These energies put the crystal 25 meV per atom above its competing phases of other formulas, which is within the functional's error, so it is taken as level with them, which narrows the chemical potentials' range or fixes them.", "At a charge of 0 the defect can capture an electron from the conduction-band bottom, which frees 1.25 eV. The atoms then move, by 4.5 amu^½ Å in mass-weighted distance, and give 0.52 eV to phonons, so the emission peaks at 0.73 eV. Of that relaxation, 0.12 eV is the correction for the cell's size, mostly for the ions' polarisation beyond it. The motion and its forces are only those within the cell. By the forces that set off that motion, the phonons' mean energy is 26 meV, and so the Huang–Rhys factor is 20. That makes the band 0.27 eV wide at half its height in the cold, and 0.40 eV at 300 K. The two states' parabolas cross 0.25 eV up, which is the classical barrier to capture without light. Any error in HSE06's gap passes into these energies. This capture is at the level (0/−1), 0.38 eV above the valence-band top and 1.25 eV below the conduction-band bottom. That isn't among the levels above, since the state at a charge of 0 misses being stable by 0.10 eV where it comes nearest. In that state, with one unpaired electron and 35% of the atoms' spin on one Sn, it has 5 S at 2.52 to 2.72 Å, where Sb had 5 S at 2.47 to 2.77 Å. Stiff modes rule the phonons' mean energy, so the Huang–Rhys factor is a lower bound. In our tests in GaN, this method's emission peaks were 0.15 to 0.9 eV too low.", "With the Fermi level less than 0.55 eV below the conduction-band bottom its energy is below zero, so it would form until it had pushed the Fermi level back.", "The remaining notes are on the crystal's structure and ground state.", "Learned potentials relaxed some other structures of this formula and put them higher, and DFT didn't calculate them, so one may still be lower."]}, "run_times": {"this_property": ["Our DFT code, r²SCAN single point (24 atoms, 18 k-points): 16 s on 4 vCPUs (AMD EPYC).", "Our DFT code, r²SCAN single point (24 atoms, 72 k-points): 10 s on 16 vCPUs (AMD EPYC).", "Our DFT code, r²SCAN single point with band energies, 3 runs (24 atoms): from 12 s (42 k-points, bands at 4 k-points) to 15 s (18 k-points, bands at 26 k-points) on 16 vCPUs (AMD EPYC), summing to 42 s.", "Our DFT code, HSE06 single point with band energies (24 atoms, 30 k-points, bands at 4 k-points): 5.1 min on 32 vCPUs (AMD EPYC).", "Our DFT code, r²SCAN DFPT Γ-point phonons, permittivity and Born charges with their ground state (24 atoms, 42 k-points, further k-points of its own for the field's response): 3.6 min on 16 vCPUs (AMD EPYC).", "Our DFT code, r²SCAN DFPT Γ-point phonons with their ground state (24 atoms, 160 k-points): 11 min on 16 vCPUs (AMD EPYC).", "pydefect, finite-size charge corrections, 16 runs: 2 to 4 s each on 4 vCPUs, summing to 45 s.", "Its runs, timed or not, include those on the perfect crystal, and any on an element, but not those behind its hull of competing phases."]}}